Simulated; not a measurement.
{"formula": "Ni8Sn", "space_group": "I4/mmm", "property": "electric field gradients and quadrupole couplings", "method": {"name": "r²SCAN", "program": "our DFT code", "known_error": "In our tests on 74 crystals, none a known magnet or with a U, 83 quadrupole couplings lay typically 10% from the measured ones, but small ones can be far off, and in four salts with nearly degenerate d orbitals Fe's Mössbauer splittings were mostly 1.6 to 3 times too large."}, "notes": ["The gradients are for atoms at rest. Vzz is the tensor's principal value of largest size. A coupling is the size of eQVzz/h, for the isotope's tabulated quadrupole moment Q (Stone, IAEA, INDC(NDS)-0833, 2021). A site's number counts its element's sites in the structure's order.", "Spin–orbit coupling is left out, which can move the gradients at and beside Sn. In our tests it moved some heavy elements' by next to nothing, and Bi's in Bi₂Se₃ by over half.", "The gradients are those of the magnetic state, whose order, uneven filling of the orbitals or slight distortion can give a site a gradient or an asymmetry that the structure's symmetry forbids. Where it makes a site's atoms differ, the largest is given. An NQR line leaves out the hyperfine field of that order, which would split it.", "The remaining notes are on the crystal's structure and ground state.", "r²SCAN can give a metal moments that are too large, or that the real one lacks, and can choose the wrong order."], "caution": "Some of these results are doubtful; see the notes after them.", "values": {"sites": {"Ni1": {"Vzz_1e21_V_per_m2": 0.88, "asymmetry": 0.25, "Vzz_axis": "at right angles to c", "isotope": "61Ni", "quadrupole_coupling_size_MHz": 3.44, "highest_NQR_line_MHz": 1.74}, "Ni2": {"Vzz_1e21_V_per_m2": -0.72, "asymmetry": 0.97, "Vzz_axis": "at right angles to c (along its bonds to Ni and Sn)", "isotope": "61Ni", "quadrupole_coupling_size_MHz": 2.81, "highest_NQR_line_MHz": 1.61}, "Sn": {"Vzz_1e21_V_per_m2": 0.7, "asymmetry": 0.0}}}, "structure": {"cell": {"a": 7.576, "c": 3.593}, "sites": [["Ni", "8h", 0.3264, 0.3264, 0], ["Ni", "8i", 0.3412, 0, 0], ["Sn", "2a", 0, 0, 0]], "relaxed_in": "r²SCAN", "starting_structure": "a calculated one from the Alexandria database"}, "ground_state": {"method": "r²SCAN", "program": "our DFT code", "energy_above_hull_meV_per_atom": 54, "magnetic_order": "ferromagnetic"}, "notes_on_the_results": {"notes": ["By Löwdin's projections, Ni1's d orbitals hold 8.87 electrons, and dxy + dx²−y² − (dxz + dyz)/2 − dz² is +0.06, with z along the axis of Vzz; Ni2's d orbitals hold 8.83 electrons, and dxy + dx²−y² − (dxz + dyz)/2 − dz² is −0.05, with z along the axis of Vzz. These counts move charge from anions to cations, so they compare only between sites with like neighbours, and to about 0.03 electron. A positive imbalance makes Vzz more positive, but uneven p orbitals, which aren't counted, often outweigh it.", "The gradient at Ni1 and Ni2 is less sure than the known error says. In our repeats of gradients over 0.3 × 10²¹ V/m² that passed our other checks, our DFT code's and VASP's sizes differed by over a quarter at 17 of 48 sites of Ni and 12 of 44 of Ir, against 4% of all others.", "At Sn, a coarser mesh of k-points may change the gradient by up to a quarter, or by 0.04 × 10²¹ V/m² where it is small.", "Where the asymmetry is near 1, Vzz's sign and axis say little."]}, "run_times": {"this_property": ["Our DFT code, r²SCAN single point with electric field gradients, 2 runs (9 atoms, spin-polarised): 74 s (2,187 k-points) and 1.9 min (3,993 k-points) on 16 vCPUs (AMD EPYC).", "Our DFT code, r²SCAN single point (9 atoms, 1,029 k-points, spin-polarised): 2.2 min on 4 vCPUs (AMD EPYC).", "Together these used 60 vCPU-minutes."]}}